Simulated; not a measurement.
{"formula": "Pd3Cu13", "space_group": "Amm2", "property": "orbital make-up of the electronic states", "method": {"name": "r²SCAN, with Löwdin's projections of the states", "program": "our DFT code", "known_error": "In our tests on 61 crystals, our DFT code and VASP agreed within 0.05 eV on a centre and 1 point on a share nine times in ten, but another choice of orbitals often changes a share by 10 to 60% of itself, and typically moves a centre by 0.1 eV, or by 0.3 for an early metal's d and 0.7 for a metal's p."}, "notes": ["Our DFT code projects the states on free atoms' orbitals, made orthogonal by Löwdin's method, and our own script averages over energy, so counts and shares are approximate.", "A shell's centre is the mean energy of the middle 80% of its filled states, over all its element's atoms, and its marks are the means around their 10% and 90% points. Its count includes its share of the bonds, so a formally empty shell has one too.", "Energies are from the Fermi level, and states are counted down to −12 eV. A shell may have gaps between its marks, so its centre is a mean and needn't be a level. Weight in a distant band can pull a mark far out, and the centre too.", "Densities of states are of both spins, and are converged to about 5%, except beside narrow peaks and in dips. Those at the Fermi level are averaged over about 0.1 eV, so beside a steep edge they take in its tail."], "caution": "Some of these results are doubtful; see the notes after them.", "values": {"filled_shells": {"Pd 4d": {"electrons_per_atom": 9.5, "centre_eV": -3.08, "lower_mark_eV": -5.1, "upper_mark_eV": -1.1}, "Cu 3d": {"electrons_per_atom": 9.8, "centre_eV": -2.73, "lower_mark_eV": -4.4, "upper_mark_eV": -1.4}}, "states_at_the_fermi_level_per_eV_per_atom": 0.29, "mean_states_per_eV_per_atom_in_ranges_from_the_fermi_level": {"−1.5 to 0 eV": 0.99, "−0.3 to 0 eV": 0.35, "0 to 0.3 eV": 0.28, "0 to 1.5 eV": 0.26}, "shares_at_the_fermi_level_percent": {"Cu 3d": 30, "Pd 4d": 15, "the rest": 55}, "states_at_the_fermi_level_per_eV_per_atom_of_its_element": {"Pd 4d": 0.23, "Cu 3d": 0.11}}, "structure": {"cell": {"a": 7.295, "b": 7.218, "c": 7.394}, "sites": [["Pd", "2a", 0, 0, 0], ["Pd", "4c", 0.257, 0, 0.2648], ["Cu", "2a", 0, 0, 0.5149], ["Cu", "2b", 0.5, 0, 0.0045], ["Cu", "2b", 0.5, 0, 0.5181], ["Cu", "4c", 0.2527, 0, 0.7557], ["Cu", "4d", 0, 0.2485, 0.7561], ["Cu", "4e", 0.5, 0.2417, 0.7611], ["Cu", "8f", 0.2545, 0.2492, 0.5112]], "relaxed_in": "r²SCAN", "starting_structure": "a calculated one from the Alexandria database"}, "ground_state": {"method": "r²SCAN", "program": "our DFT code", "energy_above_hull_meV_per_atom": 13, "magnetic_order": "none"}, "notes_on_the_results": {"notes": ["Within 1.5 eV of the Fermi level the density of states, per eV and atom and averaged over about 0.1 eV, is highest (2.84) at the lower end of that range. Within 1.5 eV of the Fermi level it is lowest (0.23) at +0.40 eV.", "The rest of the states lies in shells that aren't named, such as most elements' outer s, or in no orbital, as between the atoms. At the Fermi level it is so large that the named shells are a poor description. Most metals' empty p shells aren't projected on, so their neighbours' counts and shares take in part of that weight."]}, "run_times": {"this_property": ["Our DFT code, r²SCAN single point with density of states (16 atoms, 245 k-points, 1,521-point k-mesh for the density of states): 2.2 min on 16 vCPUs (Intel Xeon)."]}}